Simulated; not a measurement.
{"fragment": "Cl", "formula": "Cl", "covered_by": "Si*, 9 in the cell, or 5.9 a nm²", "face": "TaSi₂(10-12)", "about": "Part of a network of reactions for the thermal atomic layer deposition of TaSi2 on itself. The slab was cut from the crystal at rev-vdW-DF2's lattice (a = 4.800, c = 6.586 Å), and is 7.6 Å thick, with its lowest 52% of atoms held and Si outermost. In rev-vdW-DF2 it had the lowest surface energy of 24 endings of 6 low-index faces that aren't polar, each in its smallest cell, at chemical potentials midway between those of the film's equilibria with its two neighbouring solids. In rev-vdW-DF2's tests of this slab with Cl, CO and an adatom, a finer k-mesh than the energies' moved an energy of adsorption by up to 0.009 eV (0.6%), a wider cell (where the site was the same) by 0.01 eV (0.7%), and more held layers by 0.06 eV (3.8%), where the percentages are of those energies' mean size.", "method": "Plane-wave PAW DFT in our DFT code. rev-vdW-DF2 made the structures and vibrations, from starts that learned potentials proposed, and r²SCAN+rVV10, optB88-vdW and RPBE are single points on those structures. optB88-vdW is close kin to rev-vdW-DF2, so their agreement shows little. RPBE has no dispersion, so it binds large fragments too weakly, to the slab and to each other. A star marks what is adsorbed. Energies are electronic, with no zero-point energy unless they say so. PET-MAD ran with D3 dispersion. The slab is Ta27Si60, with its lowest 45 atoms held, in a cell of 1.53 nm² by 22.5 Å, with a dipole correction. Its k-mesh is 2×2 shifted for structures and 3×3 shifted for energies, which are extrapolated from a Gaussian smearing of 0.2 eV. Each energy had a search for lower electronic states. rev-vdW-DF2's also tested for a magnet, and the other methods have spin only where it found one. In a bond or a structure the slab's atoms are marked (s) and the layer's (l), and z is from the slab's highest atom under the layer alone. Atoms count as bonded within 1.22 times the sum of their covalent radii plus 0.1 Å, and hollows of different stacking aren't told apart. Wavenumbers are with the slab held still, so by the reduced mass the stretch of a bond to one of its atoms is too low, by up to about half where that atom is much the lighter. The layer is held still too, so the stretch of a heavy atom's bond to one of its light atoms can be several times too low. The layer serves as the surface. Its atoms stay near their places in the lowest arrangement found in which all touch the slab, and none of the slab's moves by over about 1.8 Å. Each energy is taken against that layer alone. Whatever the equation names is added to the whole layer. Whether such a layer would form, or last at a process's temperature, isn't tested here.", "the_layer_alone_in_rev-vdW-DF2": {"copies_by_their_bonds": {"Si to 2 Si and 2 Ta": 3, "Si to 2 Si and 1 Ta": 2, "Si to 3 Si and 1 Ta": 2, "Si to 1 Si and 2 Ta": 1, "Si to 3 Si and 2 Ta": 1}, "contacts_of_bonding_length_between_copies": {"Si–Si": 8}}, "known_errors": ["Against 9 binding energies of H, O and small molecules on Ru, Rh and Ir, derived from measurements, the mean absolute error was 0.33 eV (29% of the mean size) in rev-vdW-DF2, 0.49 (43%) in r²SCAN+rVV10, 0.33 (29%) in optB88-vdW and 0.29 (25%) in RPBE. In rev-vdW-DF2, all of them were too strong. RPBE's error is mostly that of NH₃ and two alkanes, which it binds too weakly or not at all. In rev-vdW-DF2, 7 differences between them of over 0.2 eV (0.61 on average) were 25% off, and 100% had the right sign. So rev-vdW-DF2 missed our pass mark (0.2 eV and 25%, with differences under 50% off and 85% right in sign). Trends between faces are barely tested. No measured case had a halogen, a precursor or a large ligand, or was on Mo or a compound.", "That check is of clean faces. Among spectators only two values were checked, water's binding among O on Ru and CO's barrier to burning among O on Rh (with 0.44 of a layer, against the measured 0.5), and the mean absolute error was 0.18 eV (20% of the mean size) in rev-vdW-DF2, 0.33 (37%) in r²SCAN+rVV10, 0.18 (21%) in optB88-vdW and 0.27 (30%) in RPBE. These are too few for a pass.", "A lower arrangement may exist. A fragment that is no step's reactant has seldom had such a start.", "Of 161 random states and tops on covered faces, a search twice as long from another seed found one lower by over 0.1 eV for 29 (18%), by 1.12 eV at most, and only a higher one for 25. It found one for 1 of the 2 that had none.", "In 14 random cases with no spin in the narrower cells, VASP's r²SCAN+rVV10 gave the saddles' heights over their two ends within 0.008 eV of this program's on average (1.0% of their mean size), and 0.04 eV at worst."], "search": "The learned potential PET-MAD relaxed 32 starts. Another learned potential relaxed the lowest again, with more starts. DFT relaxed 5 of the proposed structures.", "reaction": "Cl(g) → Cl*", "its_energy_eV": {"covered": {"rev-vdW-DF2": -3.43, "r²SCAN+rVV10": -3.53, "optB88-vdW": -3.4, "RPBE": -3.06, "range": "0.47 eV, 14% of their mean size (0.13 eV without RPBE)", "signs": "agree"}, "clean": {"rev-vdW-DF2": -3.62, "r²SCAN+rVV10": -3.72, "optB88-vdW": -3.57, "RPBE": -3.11}}, "rise_from_the_clean_face_eV": {"rev-vdW-DF2": 0.19, "r²SCAN+rVV10": 0.2, "optB88-vdW": 0.17, "RPBE": 0.05, "range": "0.15 eV, 98% of their mean size (0.03 eV without RPBE)", "signs": "agree"}, "in_rev-vdW-DF2": {"bonded": "Cl to 1 Si", "bonded_on_the_clean_face": "Cl to 1 Si and 1 Ta", "bonds_to_the_slab_Å": {"Cl1–Si(l)": [2.09]}, "bader_charge_e": -0.73, "work_function_eV": {"the_layer_alone": 4.92, "with_it": 4.99}, "structure_Å": "Cl1 0.00 0.00 2.82; Si(l) 0.00 -0.09 0.73"}, "run_times": ["a search for a fragment's layers with the learned potential PET-MAD (120 atoms): 3,167 s on 16 vCPUs (AMD EPYC).", "anneals by molecular dynamics, and relaxations with a learned potential, and not DFT (96 atoms): 132 s on one shared H100.", "relaxations with a learned potential, and not DFT, 2 runs (96 to 97 atoms): 1 to 5 s each on one shared H100.", "rev-vdW-DF2 relaxation of a slab in our DFT code, 10 runs (96 to 97 atoms): 66 to 222 s each on 16 vCPUs (AMD EPYC, Intel Xeon).", "rev-vdW-DF2 single point on a slab in our DFT code, with a search for lower electronic states, 4 runs (96 to 97 atoms): 66 to 313 s each on 16 vCPUs (AMD EPYC).", "a search for a fragment's poses with the learned potential PET-MAD (97 atoms): 100 s on 16 vCPUs (AMD EPYC).", "r²SCAN+rVV10 single point on a slab in our DFT code, with a search for lower electronic states, 2 runs (96 to 97 atoms): 143 to 162 s each on 16 vCPUs (AMD EPYC).", "optB88-vdW single point on a slab in our DFT code, with a search for lower electronic states, 2 runs (96 to 97 atoms): 51 to 87 s each on 16 vCPUs (AMD EPYC).", "RPBE single point on a slab in our DFT code, with a search for lower electronic states, 2 runs (96 to 97 atoms): 42 to 66 s each on 16 vCPUs (AMD EPYC).", "rev-vdW-DF2 force constants of an adsorbate by finite differences in our DFT code (97 atoms): 108 s on 16 vCPUs (AMD EPYC)."]}